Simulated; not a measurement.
{"material": "amorphous Si₇₃B₂₇ oxide", "family": "silicate glasses and oxynitrides", "design": {"base": "Si", "second": "B", "second_percent": 27, "third": null, "third_percent": 0, "fourth": null, "fourth_percent": 0, "nitrogen": 0}, "nominal_atomic_percent": {"B": 9.42, "O": 65.1, "Si": 25.48}, "method": "One cell of this glass, which learned potentials quenched from the melt and DFT then relaxed. One cell's values scatter about the glass's. Springs kept the hot anions from pairing. So fast a quench leaves more disorder than a real glass has, and the composition may really crystallise or unmix. VASP then calculated the cells in r²SCAN+rVV10 at one k-point, without spin. A cell counts as relaxed if no force is over 0.15 eV/Å. A learned potential proposes how the ions follow a strain or a field, and directions in which it slides are pinned. That can leave one cell's modulus a fifth too high. The moduli are Voigt's averages, an upper bound. Neighbours are counted within 1.32 times the cation's usual distance to its three nearest anions, and their means are over the cations. The mean bond length averages each kind of bond's median. The formation energy is from the elements' crystals and molecules, whose runs had their own cutoff and k-meshes, with no correction. The electrons' responses are plain r²SCAN's. The spectrum is of independent electrons on a finer mesh, with the empty bands raised by HSE06's shift. Tauc's line is fitted where α is 30,000 to 200,000 per cm, and no gap is given where it ends well below the cells' lowest transitions. The index is at 633 nm, from ε∞ in a finite field, with that spectrum's dispersion.", "check_against_measurements": {"summary": "Against measurements on dense films and bulk glasses of oxides and oxynitrides, this method's mean error, and its root-mean-square error in a change, were: density 1% low and 5% (45 cases); Young's modulus 18% low and 21% (29 cases); index 1% high and 3% (34 cases); dielectric constant κ 3% low and 37% (76 cases); Tauc gap 13% low and 23% (31 cases, and 1 with no value). Over amorphous materials of all sorts, they were 1% high and 2% for 50 bond lengths, and 1% high and 13% for 53 coordination numbers. No formation energy or thermal conductivity was compared.", "properties": {"density": {"bar": "met", "least_change_taken_as_resolved": "12%"}, "Young's modulus": {"bar": "missed, with an error in a change of 21% (23% among films), against a bar of 11% and 64% for predicting no change", "least_change_taken_as_resolved": "26%"}, "refractive index": {"bar": "missed, with an error in a change of 4.1% among films, against a bar of 3.5% and 19% for predicting no change", "least_change_taken_as_resolved": "7%"}, "dielectric constant κ": {"bar": "missed, with an error in a change of 37% (45% among films), against a bar of 15% and 90% for predicting no change", "least_change_taken_as_resolved": "57%"}, "Tauc gap": {"bar": "missed, with an error in a change of 23%, against a bar of 9% and 39% for predicting no change", "least_change_taken_as_resolved": "26%"}, "mean bond length": {"bar": "missed, with an error in a change of 2.7% among films, against a bar of 2% and 22% for predicting no change", "least_change_taken_as_resolved": "4%"}, "mean coordination number": {"bar": "missed, with an error in a change of 13% (15% among films), against a bar of 10% and 69% for predicting no change", "least_change_taken_as_resolved": "17%"}}}, "atoms_in_the_cell": {"B": 10, "O": 67, "Si": 26}, "density_g_per_cm3": 2.078, "youngs_modulus_gpa": 42.071, "mean_coordination": 3.722, "mean_bond_length_angstrom": 1.564, "formation_energy_ev_per_atom": -2.838, "static_dielectric_constant": 3.565, "refractive_index": 1.452, "tauc_gap_ev": 8.167, "bulk_modulus_gpa": 26.029, "shear_modulus_gpa": 17.094, "electronic_dielectric_constant": 2.088, "hse06_gap_between_levels_at_gamma_ev": 7.038, "failures": [], "structure_from_the_learned_potential": {"cubic_cell_side_angstrom": 11.484, "positions_angstrom": {"B": [[7.081, 7.14, 0.304], [9.027, 2.333, 3.421], [0.983, 1.461, 2.714], [6.406, 10.979, 0.205], [6.921, 3.628, 3.346], [10.79, 0.947, 4.55], [7.394, 4.861, 7.794], [5.856, 8.194, 9.843], [7.402, 4.945, 1.179], [3.436, 8.218, 10.331]], "O": [[1.572, 1.003, 6.745], [3.487, 11.026, 4.352], [8.423, 7.417, 0.331], [4.543, 8.298, 9.515], [11.034, 3.729, 0.151], [10.762, 8.239, 6.447], [7.327, 0.289, 11.12], [5.709, 6.536, 4.938], [3.108, 9.216, 11.197], [11.256, 11.041, 8.132], [7.8, 2.722, 3.848], [11.463, 9.212, 10.08], [8.448, 1.609, 9.149], [5.256, 10.716, 11.01], [1.46, 10.347, 2.494], [1.667, 7.231, 5.83], [2.41, 3.415, 7.497], [9.445, 8.016, 8.914], [2.454, 4.883, 5.394], [9.44, 7.387, 4.25], [1.46, 5.198, 1.016], [9.554, 1.272, 4.098], [0.463, 1.399, 3.973], [10.414, 9.271, 2.366], [2.336, 1.217, 2.611], [5.969, 4.101, 4.206], [1.299, 4.902, 9.891], [7.23, 4.961, 6.436], [0.953, 5.862, 3.528], [9.133, 9.66, 4.822], [10.523, 6.18, 1.77], [9.666, 3.007, 2.416], [9.44, 1.695, 0.157], [7.863, 5.934, 8.507], [2.605, 7.153, 10.239], [0.528, 7.085, 8.663], [10.609, 6.634, 10.763], [0.24, 1.671, 1.595], [6.189, 7.95, 11.154], [9.637, 11.006, 10.194], [2.959, 0.395, 11.411], [1.076, 7.802, 1.776], [6.929, 1.709, 6.709], [2.811, 5.881, 7.929], [4.471, 8.786, 5.254], [4.705, 4.636, 6.566], [5.311, 10.981, 6.431], [4.111, 1.685, 6.769], [1.332, 9.876, 6.433], [6.582, 6.013, 0.908], [6.792, 8.297, 8.857], [7.135, 3.717, 8.495], [1.898, 2.756, 11.143], [10.886, 0.142, 5.642], [0.601, 0.421, 10.419], [8.167, 7.872, 6.668], [6.077, 10.47, 3.997], [7.833, 8.796, 2.682], [5.36, 8.262, 2.837], [3.936, 10.605, 1.849], [8.639, 4.896, 0.566], [0.548, 8.75, 4.216], [2.68, 1.34, 9.048], [6.571, 10.498, 1.454], [5.823, 1.211, 8.714], [3.348, 6.859, 3.812], [6.964, 3.982, 2.025]], "Si": [[9.57, 6.25, 0.465], [3.112, 4.707, 6.857], [7.166, 2.108, 8.31], [8.717, 0.791, 10.53], [10.442, 2.533, 1.078], [4.822, 10.347, 5.027], [0.651, 6.235, 1.982], [10.874, 7.761, 9.607], [5.502, 0.951, 7.102], [8.068, 7.528, 8.247], [5.89, 5.035, 5.523], [2.822, 11.178, 2.878], [0.731, 8.528, 5.786], [2.085, 6.231, 4.612], [1.828, 6.238, 9.156], [3.814, 10.573, 0.226], [2.694, 1.84, 7.523], [11.153, 10.774, 9.716], [0.533, 11.267, 6.737], [6.399, 9.528, 2.719], [1.991, 1.268, 10.504], [9.352, 8.254, 5.659], [1.084, 4.151, 11.296], [9.243, 8.814, 3.403], [4.741, 7.587, 4.189], [0.53, 9.052, 2.651]]}}, "structure_relaxed_by_dft": {"cubic_cell_side_angstrom": 11.515, "positions_angstrom": {"B": [[7.105, 7.176, 0.314], [9.059, 2.338, 3.438], [0.99, 1.444, 2.711], [6.43, 10.999, 0.214], [6.952, 3.647, 3.369], [10.829, 0.93, 4.562], [7.41, 4.873, 7.825], [5.878, 8.218, 9.87], [7.424, 4.976, 1.192], [3.438, 8.253, 10.341]], "O": [[1.579, 0.996, 6.766], [3.495, 11.048, 4.352], [8.451, 7.456, 0.354], [4.563, 8.311, 9.548], [11.062, 3.735, 0.16], [10.8, 8.277, 6.455], [7.367, 0.267, 11.163], [5.715, 6.553, 4.961], [3.108, 9.264, 11.198], [11.306, 11.06, 8.155], [7.833, 2.739, 3.872], [11.491, 9.232, 10.103], [8.452, 1.602, 9.18], [5.278, 10.743, 11.046], [1.462, 10.375, 2.494], [1.673, 7.252, 5.841], [2.404, 3.418, 7.495], [9.47, 8.031, 8.934], [2.45, 4.901, 5.402], [9.479, 7.414, 4.262], [1.451, 5.211, 1.026], [9.592, 1.281, 4.125], [0.476, 1.36, 3.974], [10.44, 9.302, 2.385], [2.348, 1.211, 2.602], [5.997, 4.119, 4.231], [1.302, 4.926, 9.932], [7.227, 4.979, 6.469], [0.954, 5.895, 3.536], [9.152, 9.687, 4.838], [10.55, 6.205, 1.777], [9.687, 2.997, 2.413], [9.476, 1.692, 0.145], [7.884, 5.947, 8.535], [2.594, 7.195, 10.242], [0.512, 7.094, 8.683], [10.631, 6.662, 10.798], [0.239, 1.664, 1.595], [6.22, 7.987, 11.183], [9.676, 11.04, 10.209], [2.989, 0.414, 11.427], [1.073, 7.829, 1.778], [6.939, 1.714, 6.731], [2.793, 5.886, 7.946], [4.485, 8.81, 5.267], [4.7, 4.648, 6.577], [5.315, 11.017, 6.442], [4.119, 1.689, 6.795], [1.35, 9.898, 6.447], [6.606, 6.047, 0.917], [6.816, 8.306, 8.879], [7.157, 3.72, 8.519], [1.889, 2.763, 11.17], [10.93, 0.124, 5.657], [0.619, 0.408, 10.447], [8.203, 7.882, 6.685], [6.083, 10.495, 4.007], [7.849, 8.815, 2.706], [5.376, 8.28, 2.852], [3.939, 10.628, 1.84], [8.663, 4.928, 0.566], [0.564, 8.778, 4.222], [2.681, 1.358, 9.068], [6.587, 10.509, 1.463], [5.828, 1.214, 8.737], [3.354, 6.885, 3.827], [7.0, 4.018, 2.051]], "Si": [[9.594, 6.281, 0.473], [3.105, 4.719, 6.868], [7.176, 2.11, 8.336], [8.743, 0.783, 10.558], [10.471, 2.529, 1.077], [4.827, 10.375, 5.038], [0.65, 6.26, 1.988], [10.897, 7.781, 9.633], [5.512, 0.954, 7.121], [8.092, 7.542, 8.266], [5.896, 5.05, 5.546], [2.83, 11.202, 2.875], [0.742, 8.554, 5.794], [2.088, 6.253, 4.621], [1.82, 6.259, 9.178], [3.824, 10.61, 0.215], [2.695, 1.845, 7.538], [11.195, 10.798, 9.74], [0.545, 11.286, 6.754], [6.415, 9.549, 2.732], [2.0, 1.276, 10.529], [9.385, 8.281, 5.677], [1.082, 4.164, 11.331], [9.264, 8.839, 3.418], [4.752, 7.606, 4.205], [0.529, 9.08, 2.658]]}}, "run_times": ["melt and quench on the learned potential PET-MAD-S 1.6 (with VASP's single points, to correct its pressure) (103 atoms): 7,369 s on 4 vCPUs (AMD EPYC).", "r²SCAN+rVV10 relaxation in VASP, 6 runs (98 to 103 atoms): 267 to 592 s each on 16 vCPUs (AMD EPYC, Intel Xeon).", "r²SCAN response to a field in VASP, 4 runs (98 to 103 atoms): 655 to 1,531 s each on 16 vCPUs (AMD EPYC, Intel Xeon).", "r²SCAN response to a field in VASP (again, by damped steps, as the Born charges had missed their sum rule), 3 runs (98 to 103 atoms): 1,503 to 2,003 s each on 16 vCPUs (AMD EPYC, Intel Xeon).", "r²SCAN+rVV10 force constants in VASP, 4 runs (98 to 103 atoms): 392 to 739 s each on 16 vCPUs (AMD EPYC, Intel Xeon).", "r²SCAN+rVV10 elastic constants in VASP, 6 runs (98 to 103 atoms): 740 to 1,042 s each on 16 vCPUs (AMD EPYC, Intel Xeon).", "HSE06 levels in VASP, 4 runs (98 to 103 atoms): 130 to 225 s each on 16 vCPUs (AMD EPYC).", "r²SCAN optical spectrum in VASP, 4 runs (98 to 103 atoms): 430 to 717 s each on 16 vCPUs (AMD EPYC, Intel Xeon).", "melt and quench on the learned potential PET-MAD-S 1.6, 5 runs (98 to 103 atoms): 2,999 to 7,600 s each on 4 vCPUs (AMD EPYC, Intel Xeon)."]}